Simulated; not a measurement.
{"formula": "C5H13KN2O9P2", "space_group": "P-1", "property": "relaxed structure and formation energy", "method": {"name": "r²SCAN+rVV10", "program": "dft", "known_error": "On molecular and organic crystals with hydrogen in our tests, none with a Hubbard U, it put 14 formation energies 0.1 eV per atom below their measured enthalpies, and made volumes 5% too small, on average. Its competing phases and elements may have used one too. Put on one zero, their energies agreed within 0.13 meV per atom in nine of ten, but about one magnetic run in fifty ended in another state."}, "notes": ["DFT took every step of the relaxation. No distortion of lower symmetry was looked for, except any that an order of spins or orbitals brings, so the crystal may be unstable against one.", "The hull is built from a list of measured and predicted phases of these elements, in the same method. Most of those were relaxed by a learned potential and then loosely by DFT, which in a few left the potential's cell as it was.", "The formation energy leaves out zero-point energy, which matters with so much hydrogen, and in our tests those of compounds rich in N–H bonds lay 0.06 to 0.19 eV per atom below their measured enthalpies.", "An organic compound can lie far above the hull and still keep, since its bonds change only over high barriers.", "The groups are judged by their atoms' distances, and leave out bonds to metals.", "A label such as C1 counts that element's sites, in the structure's order.", "Our list of phases has no other structure of this formula, so none was compared.", "The gap in r²SCAN+rVV10 is typically 20 to 30% too narrow, by our tests."], "values": {"formation_energy_eV_per_atom": -0.971, "energy_above_hull_meV_per_atom": 177, "cohesive_energy_eV_per_atom": 4.48, "band_gap_eV": 4.3, "gap_is_direct": true, "least_direct_gap_eV": 4.3, "density_g_per_cm3": 1.92, "volume_Å3_per_atom": 9.38, "magnetic_order": "none", "covalent_groups_of_non_metals_per_formula_unit": {"C5H9N2O7P2": 1, "H2O": 2}, "dimensions_of_bonding": 2, "is_polar": false, "nearest_neighbours_Å": {"O–H": 0.97, "N–H": 1.05, "C–H": 1.08, "C–N": 1.33, "C–O": 1.42, "P–O": 1.51, "K–O": 2.68}, "neighbours": {"K": "8 O at 2.68 to 2.97 Å", "C1 and C2": "1 H at 1.08 Å, 1 C at 1.36 Å and 1 N at 1.37 to 1.38 Å (C–C–N 107°)", "C3": "1 O at 1.42 Å, 1 C at 1.54 Å (O–C–C 106°) and 2 P at 1.86 Å", "C4": "1 H at 1.08 Å and 2 N at 1.33 and 1.34 Å (N–C–N 108°)", "C5": "2 H at 1.09 Å (109° apart), 1 N at 1.46 Å and 1 C at 1.54 Å (N–C–C 112°)", "P1 and P2": "3 O at 1.51 to 1.58 Å and 1 C at 1.86 Å", "O1": "2 H at 0.98 Å (105° apart)", "O2 and O9": "1 P at 1.51 Å and 1 K at 2.68 to 2.95 Å", "O3": "1 H at 1.46 Å (bonded to another atom), 1 P at 1.51 Å and 1 K at 2.72 Å", "O4": "2 H at 0.97 Å (109° apart) and 2 K at 2.69 and 2.76 Å (K–O–K 110°)", "O5": "1 H at 0.99 Å and 1 C at 1.42 Å", "O6": "1 H at 1.04 Å, 1 P at 1.57 Å and 1 K at 2.75 Å", "O7": "1 P at 1.51 Å", "O8": "1 H at 1.01 Å, 1 P at 1.58 Å and 2 K at 2.92 and 2.97 Å", "N1": "1 H at 1.05 Å and 2 C at 1.33 and 1.37 Å (C–N–C 109°)", "N2": "3 C (1 at 1.34, 1 at 1.38 and 1 at 1.46 Å)", "H1, H7 and H11": "1 O at 0.98 to 1.01 Å, facing 1 O at 1.57 to 1.75 Å (O–H···O 155 to 172°)", "H2, H3 and H8": "1 O at 0.97 to 0.98 Å, facing 1 O at 1.76 to 1.95 Å (O–H···O 150 to 170°)", "H4, H6, H9, H10 and H12": "1 C at 1.08 to 1.09 Å", "H5": "1 O at 1.04 Å, facing 1 O at 1.46 Å (O–H···O 173°)", "H13": "1 N at 1.05 Å, facing 1 O at 1.59 Å (N–H···O 159°)"}, "lowest_mixture_of_other_formulas": [{"formula": "(NH4)2HPO4", "space_group": "P2_1/c", "share_of_atoms": 0.5, "formation_energy_eV_per_atom": -1.097, "structure_is_from": "the Materials Project"}, {"formula": "KH2PO4", "space_group": "Fdd2", "share_of_atoms": 0.25, "formation_energy_eV_per_atom": -1.998, "structure_is_from": "the Materials Project"}, {"formula": "C", "share_of_atoms": 0.156}, {"formula": "H2O", "space_group": "R-3", "share_of_atoms": 0.094, "formation_energy_eV_per_atom": -1.067, "structure_is_from": "the Materials Project"}], "energy_above_that_mixture_meV_per_atom": 177}, "measured": ["Measured at 295 K: a = 6.961 Å, b = 7.038 Å, c = 13.322 Å, α = 94.82°, β = 103.75° and γ = 92.58° (Freire et al., Acta Crystallographica C, 2010; COD 2017462). The relaxed volume is 4.8% smaller. In the measured cell, the relaxed fractional coordinates put every atom but H within 0.14 Å of its measured place, and every H within 0.37 Å. A measured place of H is often rough, above all where it was found with X-rays, which hardly see H and put it too near the atom that it is bonded to.", "Measured: volume 9.85 Å³/atom (295 K, diffraction)."], "structure": {"cell": {"a": 6.864, "b": 6.852, "c": 13.231, "alpha": 94.15, "beta": 104.1, "gamma": 93.01}, "sites": [["K", "2i", 0.2029, 0.2911, 0.4488], ["C", "2i", 0.2543, 0.2291, 0.9809], ["C", "2i", 0.2734, 0.2893, 0.8877], ["C", "2i", 0.3584, 0.8273, 0.2419], ["C", "2i", 0.4219, 0.7379, 0.0129], ["C", "2i", 0.4282, 0.6443, 0.1907], ["P", "2i", 0.2135, 0.7464, 0.3348], ["P", "2i", 0.426, 0.9942, 0.6946], ["O", "2i", 0.0055, 0.7913, 0.8301], ["O", "2i", 0.0868, 0.5618, 0.2847], ["O", "2i", 0.1, 0.9168, 0.3621], ["O", "2i", 0.1726, 0.5621, 0.6003], ["O", "2i", 0.2253, 0.9116, 0.1593], ["O", "2i", 0.2617, 0.1252, 0.6362], ["O", "2i", 0.3578, 0.8959, 0.7802], ["O", "2i", 0.3776, 0.6907, 0.4325], ["O", "2i", 0.4911, 0.8534, 0.618], ["N", "2i", 0.4459, 0.2143, 0.041], ["N", "2i", 0.4771, 0.3092, 0.8933], ["H", "2i", 0.0378, 0.3369, 0.2088], ["H", "2i", 0.1234, 0.8381, 0.8066], ["H", "2i", 0.1181, 0.5168, 0.6566], ["H", "2i", 0.123, 0.1955, 0.0092], ["H", "2i", 0.1147, 0.1041, 0.6423], ["H", "2i", 0.1612, 0.3217, 0.8195], ["H", "2i", 0.1552, 0.0208, 0.1842], ["H", "2i", 0.2933, 0.6468, 0.6307], ["H", "2i", 0.2607, 0.739, 0.9852], ["H", "2i", 0.2961, 0.544, 0.1562], ["H", "2i", 0.4004, 0.7756, 0.5007], ["H", "2i", 0.465, 0.4287, 0.752], ["H", "2i", 0.4936, 0.1658, 0.1164]], "relaxed_in": "r²SCAN+rVV10", "before_relaxation": {"source": "a measured one from the Crystallography Open Database", "space_group": "P-1", "cell": {"a": 6.961, "b": 7.038, "c": 13.322, "alpha": 94.82, "beta": 103.75, "gamma": 92.58}, "sites": [["K", "2i", 0.2098, 0.2954, 0.4528], ["C", "2i", 0.2628, 0.2265, 0.9864], ["C", "2i", 0.2782, 0.2791, 0.8929], ["C", "2i", 0.3632, 0.8354, 0.2433], ["C", "2i", 0.421, 0.7434, 0.011], ["C", "2i", 0.43, 0.6572, 0.189], ["P", "2i", 0.214, 0.7536, 0.3323], ["P", "2i", 0.4247, 0.9929, 0.6907], ["O", "2i", 0.0079, 0.782, 0.8286], ["O", "2i", 0.0908, 0.5764, 0.2792], ["O", "2i", 0.0983, 0.9197, 0.3584], ["O", "2i", 0.1701, 0.5565, 0.6092], ["O", "2i", 0.2341, 0.9231, 0.162], ["O", "2i", 0.2605, 0.1207, 0.6382], ["O", "2i", 0.3604, 0.8875, 0.7724], ["O", "2i", 0.3679, 0.6977, 0.4298], ["O", "2i", 0.4905, 0.8654, 0.6107], ["N", "2i", 0.4522, 0.2142, 0.0449], ["N", "2i", 0.4784, 0.2973, 0.8961], ["H", "2i", 0.0349, 0.3223, 0.2029], ["H", "2i", 0.1074, 0.8211, 0.8118], ["H", "2i", 0.1196, 0.5109, 0.6523], ["H", "2i", 0.1461, 0.2032, 0.0071], ["H", "2i", 0.151, 0.1002, 0.6494], ["H", "2i", 0.1741, 0.2991, 0.8373], ["H", "2i", 0.1756, 0.0057, 0.1874], ["H", "2i", 0.2538, 0.6367, 0.6441], ["H", "2i", 0.2837, 0.7422, 0.989], ["H", "2i", 0.3161, 0.5673, 0.1613], ["H", "2i", 0.3968, 0.7688, 0.4839], ["H", "2i", 0.4755, 0.4042, 0.7602], ["H", "2i", 0.4884, 0.1807, 0.1078]]}}, "notes_on_the_results": {"notes": ["The strongest bonds, judged by their lengths, form layers and separate H₂O groups, and the shortest contact between those is O–H at 1.59 Å. That joins two of one kind of part, and not parts of different kinds. Between atoms other than H it is O–N at 2.61 Å.", "The formation energy is relative to bcc K, graphite, black P (measured enthalpies usually start from red P or else from white P, which lies higher), O₂ molecules, N₂ molecules and H₂ molecules.", "No moments survive from a start with parallel spins.", "The band gap is direct, at the zone-boundary point k = (0, 0.5, 0). The valence bands are as high at Γ, to within 0.01 eV. Here k is in the reciprocal axes of the conventional cell."]}, "run_times": {"relaxation_and_ground_state": ["The learned potential PET-MAD, first guess at the structure, which DFT may not use (64 atoms): 38 s on 4 vCPUs (AMD EPYC).", "r²SCAN+rVV10 single point, 2 runs (64 atoms, 24 k-points, spin-polarised): 20 to 22 s each on 16 vCPUs (AMD EPYC).", "r²SCAN+rVV10 relaxation, 6 runs (64 atoms): from 20 s (12 k-points, 7 steps) to 58 s (24 k-points, 9 steps) on 16 vCPUs (AMD EPYC), summing to 3.7 min.", "r²SCAN+rVV10 single point with band energies, 2 runs (64 atoms, 24 k-points): 18 s (bands at 31 k-points) and 26 s (bands at 54 k-points) on 16 vCPUs (AMD EPYC).", "Together these used 84 vCPU-minutes."]}}